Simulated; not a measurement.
{"formula": "Ca3AlP3", "space_group": "Pnma", "property": "point defect", "of": {"defect": "Al on P's site", "site": ["P", "4c", 0.0414, 0.25, 0.3506]}, "method": {"name": "r²SCAN supercell at one k-point, searched from several starting structures in PBEsol, corrected for its size, and set against HSE06's band edges", "program": "VASP 6.6.1, with our DFT code for the band edges and the permittivity, and pydefect 0.10.1 for the correction"}, "notes": ["The remaining notes are on the crystal's structure and ground state.", "The gap in r²SCAN is typically 20 to 30% too narrow, by our tests."], "caution": "Some of these results are doubtful; see the notes after them.", "structure": {"cell": {"a": 11.985, "b": 4.072, "c": 13.081}, "sites": [["Ca", "4c", 0.0716, 0.25, 0.1043], ["Ca", "4c", 0.2732, 0.25, 0.2902], ["Ca", "4c", 0.3548, 0.25, 0.001], ["Al", "4c", 0.0568, 0.25, 0.7027], ["P", "4c", 0.0414, 0.25, 0.3506], ["P", "4c", 0.0976, 0.25, 0.8822], ["P", "4c", 0.24, 0.25, 0.6271]], "relaxed_in": "r²SCAN", "starting_structure": "a calculated one from the Alexandria database"}, "values": {"host_band_gap_eV": 1.56, "stable_charges": [2, 1, 0, -1], "transition_levels": [{"charges": "+2/+1", "above_valence_band_eV": 0.33, "below_conduction_band_eV": 1.23}, {"charges": "+1/0", "above_valence_band_eV": 0.48, "below_conduction_band_eV": 1.08}, {"charges": "0/-1", "above_valence_band_eV": 0.99, "below_conduction_band_eV": 0.57}], "formation_energy_with_fermi_level_at_valence_band_top_eV": {"+3": 1.62, "+2": 1.15, "+1": 1.47, "0": 1.95, "-1": 2.94, "-2": 4.62}, "formation_energy_with_fermi_level_in_mid_gap_eV": 1.95, "growth_for_these_energies": {"favours_the_defect": "most", "chemical_potentials_from_elements_at_0_K_eV": {"Al": -0.14, "P": -2.13}, "in_equilibrium_with": ["solid CaAl₂ from the Materials Project", "solid Ca₃P₂ from OQMD"]}, "opposite_growth": {"chemical_potentials_from_elements_at_0_K_eV": {"Al": -1.24, "P": -0.57}, "in_equilibrium_with": ["solid Ca₃Al₂P₄ from the Materials Project", "solid CaP from the Materials Project"], "adds_to_formation_energy_eV": 2.66}, "unpaired_electrons": {"+2": 0, "+1": 1, "0": 2, "-1": 1}, "capture_of_a_carrier": {"charge_before": -1, "captures": "hole", "zero_phonon_line_eV": 0.99, "relaxation_energy_eV": 0.3, "mean_phonon_energy_meV": 31, "huang_rhys_factor": 9.7, "classical_barrier_to_nonradiative_capture_eV": 0.39, "emission_peak_if_radiative_eV": 0.69, "emission_width_at_300_K_eV": 0.31}}, "ground_state": {"method": "r²SCAN", "program": "our DFT code", "energy_above_hull_meV_per_atom": 0, "magnetic_order": "none"}, "notes_on_the_results": {"notes": ["Charges from +4 to −2 were calculated, in a supercell of 84 atoms whose images lie 12.0 Å apart. There, at one mean-value k-point, away from Γ, VASP relaxed 24 defect structures with PBEsol, and then, with r²SCAN, the best at each charge that the defect held. A relaxation stops, often at its first step in the second functional, once it is predicted to gain under 4 meV more in the first or 8 meV in the second, and that gain is counted. One that runs out of steps may have up to 50 meV left. The size correction (after Kumagai and Oba) uses a static permittivity of 15.0 to 16.9 by axis. Of three sites it is on the one that is lowest at a charge of −2, by 0.87 and 1.12 eV in PBEsol. Its other charges were started only there, and on another site its levels may differ.", "Aligned by the mean electrostatic potential, HSE06's valence-band top lies 0.27 eV below r²SCAN's, and its conduction-band bottom 0.09 eV above r²SCAN's, whose gap is 1.20 eV with the supercell's settings. Unless it is said below, a deep level stays put while those edges move, so its depth changes by that edge's shift.", "At a charge of −1, with one unpaired electron and 48% of the atoms' spin on one Al and one Ca, it has 2 Al at 2.55 Å and 5 Ca at 2.97 to 3.26 Å, where P had 2 Al at 2.45 Å and 5 Ca at 2.89 to 3.24 Å. At a charge of 0, with two unpaired electrons and 33% of the atoms' spin on one Al, it has 2 Al at 2.56 Å and 5 Ca at 3.03 to 3.33 Å, where P had 2 Al at 2.45 Å and 5 Ca at 2.89 to 3.24 Å. At a charge of +1, with one unpaired electron and 31% of the atoms' spin on one Al, it has 2 Al at 2.46 to 2.60 Å, 1 P at 2.57 Å and 5 Ca at 3.00 to 3.36 Å, where P had 2 Al at 2.45 Å and 5 Ca at 2.89 to 3.24 Å (of which 1 Ca is now 3.63 Å away), and lies 0.5 Å off the site, and one P atom has moved 0.9 Å towards the defect's site. At a charge of +2, it has 2 Al at 2.47 to 2.61 Å, 1 P at 2.47 Å and 5 Ca at 3.05 to 3.44 Å, where P had 2 Al at 2.45 Å and 5 Ca at 2.89 to 3.24 Å (of which 1 Ca is now 3.67 Å away), and lies 0.6 Å off the site, and one P atom has moved 0.9 Å towards the defect's site.", "At a charge of −1 the defect can capture a hole from the valence-band top, which frees 0.99 eV. The atoms then move, by 1.8 amu^½ Å in mass-weighted distance, and give 0.30 eV to phonons, so the emission peaks at 0.69 eV. Of that relaxation, 0.10 eV is the correction for the cell's size, mostly for the ions' polarisation beyond it. The motion and its forces are only those within the cell. By the forces that set off that motion, the phonons' mean energy is 31 meV, and so the Huang–Rhys factor is 9.7. That makes the band 0.23 eV wide at half its height in the cold, and 0.31 eV at 300 K. The two states' parabolas cross 0.39 eV up, which is the classical barrier to capture without light. Any error in HSE06's gap passes into these energies. Stiff modes rule the phonons' mean energy, so the Huang–Rhys factor is a lower bound. In our tests in GaN, this method's emission peaks were 0.15 to 0.9 eV too low.", "With the Fermi level at the valence-band top, the formation energy is 2.26 eV at a charge of +4. By these runs that charge is never stable, and in a larger cell the defect may not keep it.", "At a charge of +3, where it isn't stable, the last carriers may be the band's own, which only so small a cell holds near the defect. The charge +1 is stable by only 0.08 eV, which is within this method's error, so it may not be stable at all. Each charge's spin was chosen at a k-point that splits degenerate levels, and in PBEsol unless another came close there, so a higher one may be the true one. Only the nearest neighbours are listed, so longer bonds may be left out.", "The remaining notes are on the crystal's structure and ground state.", "Learned potentials relaxed some other structures of this formula and put them higher, and DFT didn't calculate them, so one may still be lower."], "on_the_method": {"known_error": "This sort of defect wasn't checked systematically, but donors' levels deeper than 0.1 eV were 0.4 eV from measured ones on average, and anion vacancies' 0.6 eV; formation energies were 0.5 eV off for Schottky and Frenkel pairs, nearly all in halides, and a like calculation of neutral oxygen vacancies was 0.8 eV off."}}, "run_times": {"this_property": ["Our DFT code, r²SCAN single point (28 atoms, 20 k-points): 18 s on 4 vCPUs (AMD EPYC).", "Our DFT code, HSE06 single point (28 atoms, 24 k-points): 2.5 min on 32 vCPUs (AMD EPYC).", "Our DFT code, r²SCAN single point with band energies (28 atoms, 32 k-points, bands at 4 k-points): 25 s on 4 vCPUs (AMD EPYC).", "Our DFT code, r²SCAN DFPT Γ-point phonons, permittivity and Born charges with their ground state (28 atoms, 40 k-points, further k-points of its own for the field's response): 2.8 min on 16 vCPUs (AMD EPYC).", "pydefect, finite-size charge corrections, 33 runs: 2 to 4 s each on 4 vCPUs (AMD EPYC), summing to 92 s.", "Its runs, timed or not, include those on the perfect crystal, and any on an element, but not those behind its hull of competing phases."]}}